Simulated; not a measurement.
{"formula": "Rb2PtCl6", "space_group": "Fm-3m", "property": "point defect", "of": {"defect": "S on Cl's site"}, "method": {"name": "HSE06 supercell at one k-point, with the atoms held where r²SCAN+rVV10 left them after a search in PBEsol, and corrected for its size", "program": "VASP 6.6.1, with our DFT code for the band gap and the permittivities, and pydefect 0.10.1 for the correction"}, "notes": ["Charges from +1 to −1 were calculated, in a supercell of 54 atoms whose images lie 12.0 Å apart. There, at one mean-value k-point, away from Γ, VASP relaxed eleven defect structures with PBEsol, and then, with r²SCAN+rVV10, the best at each charge that the defect held. A relaxation stops, often at its first step in the second functional, once it is predicted to gain under 4 meV more in the first or 8 meV in the second, and that gain is counted. One that runs out of steps may have up to 50 meV left. The size correction (after Kumagai and Oba) uses a static permittivity of 5.4.", "Each charge's spin was chosen at a k-point that splits degenerate levels, and in PBEsol unless another came close there, so a higher one may be the true one. Only the nearest neighbours are listed, so longer bonds may be left out.", "The remaining notes are on the crystal's structure and ground state.", "In our tests on compounds of Rh, Ir, Pd, Pt or Au with oxygen or a halogen, the gap in r²SCAN+rVV10 was typically 30 to 50% narrower than HSE06's, which may itself be too wide.", "With spin–orbit coupling a gap in r²SCAN+rVV10 is usually too narrow, so it needn't be nearer the real one than the gap without."], "caution": "Some of these results are doubtful; see the notes after them.", "structure": {"cell": {"a": 9.824}, "sites": [["Rb", "8c", 0.25, 0.25, 0.25], ["Pt", "4a", 0, 0, 0], ["Cl", "24e", 0.2374, 0, 0]], "relaxed_in": "r²SCAN+rVV10", "starting_structure": "a measured one from the Crystallography Open Database"}, "values": {"host_band_gap_eV": 3.15, "stable_charges": [1, 0, -1], "transition_levels": [{"charges": "+1/0", "above_valence_band_eV": 0.88, "below_conduction_band_eV": 2.28}, {"charges": "0/-1", "above_valence_band_eV": 2.99, "below_conduction_band_eV": 0.17}]}, "ground_state": {"method": "r²SCAN+rVV10", "program": "our DFT code", "energy_above_hull_meV_per_atom": 0, "magnetic_order": "none"}, "notes_on_the_results": {"notes": ["VASP then ran HSE06 on three of the defect's structures and on the perfect cell, with the atoms held. Those are the states that were stable in r²SCAN or might become so, and the hybrid hasn't tested any other charge. The valence-band top is the perfect cell's highest level, moved by r²SCAN's step from its k-point to the true top, and the gap of 3.2 eV is HSE06's by our DFT code. These values leave out spin–orbit coupling, which narrows the ground state's gap by 0.14 eV.", "As the Fermi level rises through the gap, the defect's charge goes from +1 to 0, then −1. (+1/0) lies 0.88 eV above the valence-band top and 2.28 eV below the conduction-band bottom. (0/−1) lies 2.99 eV above the valence-band top and 0.17 eV below the conduction-band bottom.", "Counting from the valence-band top, the study from r²SCAN+rVV10's energies, in the same gap, has (+1/0) at 1.03 eV; (0/−1) at 2.89 eV.", "At a charge of −1, it has 1 Pt at 2.34 Å, where Cl had 1 Pt at 2.33 Å. At a charge of 0, with one unpaired electron and 84% of the atoms' spin on one S, it has 1 Pt at 2.28 Å, where Cl had 1 Pt at 2.33 Å. At a charge of +1, with two unpaired electrons and 72% of the atoms' spin on one S, it has 1 Pt at 2.23 Å, where Cl had 1 Pt at 2.33 Å.", "In the study in r²SCAN, the last electron at a charge of −1 is bound hardly more deeply, if at all, than one that traps itself in the perfect crystal, which gains 0.26 eV with its self-interaction avoided. So it may belong or pass to the host, and that charge may not be stable. In such a compound of Pt, HSE06's gap may be too wide as well as too narrow, and the levels' depths err with it."], "on_the_method": {"known_error": "Only two deep acceptors' levels were checked, which were 0.06 and 0.13 eV deeper than measured."}}, "run_times": {"this_property": ["Our DFT code, r²SCAN single point, 2 runs (9 atoms): 5 s (4×4×4 k-mesh) and 9 s (6×6×6 k-mesh) on 4 vCPUs (AMD EPYC).", "Our DFT code, r²SCAN single point with band energies, 2 runs (9 atoms, 4×4×4 k-mesh): 6 s (bands at 3 k-points) and 9 s (bands at 20 k-points) on 4 vCPUs (AMD EPYC).", "Our DFT code, HSE06 single point (9 atoms, 4×4×4 k-mesh): 18 s on 16 vCPUs (AMD EPYC).", "Our DFT code, r²SCAN single point with band energies (9 atoms, 5×5×5 k-mesh, bands at 4 k-points): 9 s on 4 vCPUs (AMD EPYC).", "Our DFT code, r²SCAN DFPT Γ-point phonons, permittivity and Born charges with their ground state (9 atoms, 4×4×4 k-mesh, further k-points of its own for the field's response): 18 s on 16 vCPUs (AMD EPYC).", "pydefect, finite-size charge corrections, 13 runs: 2 to 3 s each on 4 vCPUs, summing to 28 s.", "Its runs, timed or not, include those on the perfect crystal, and the semilocal search for the defect's structures."]}}